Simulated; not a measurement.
{"formula": "WOTe7Cl5", "space_group": "Pcca", "property": "band gap", "method": {"name": "HSE06, without phonons or spin–orbit coupling", "program": "dft", "known_error": "We have no test on such magnets, and in our tests on 44 magnetic insulators of 3d metals HSE06 missed the measured gap by 0.7 eV on average."}, "notes": ["Spin–orbit coupling, which is left out, may narrow this gap.", "In our tests on 257 tellurides, it took 0.2 eV off the gap in the median, and up to 0.6.", "An atomic sphere holds only a third to three quarters of a 4d or 5d ion's spin.", "Coordinates of k are in the reciprocal axes of the conventional cell.", "The remaining notes are on the crystal's structure and ground state.", "r²SCAN+rVV10 can choose the wrong magnetic order, or give one to a crystal that really has none."], "values": {"band_gap_eV": 1.39, "gap_type": "direct", "valence_top_at": "zone-boundary point k = (0.5, 0, 0)", "conduction_bottom_at": "zone-boundary point k = (0.5, 0, 0)", "least_direct_gap_eV": 1.39, "band_gap_with_spin_orbit_eV": null, "sizes_of_the_largest_moments_within_atomic_spheres_μB": {"W": 0.32}}, "structure": {"cell": {"a": 26.141, "b": 8.204, "c": 7.702}, "sites": [["W", "4d", 0.25, 0, 0.2124], ["O", "4d", 0.25, 0, 0.4863], ["Te", "4b", 0, 0.5, 0], ["Te", "8f", 0.0689, 0.2202, 0.0431], ["Te", "8f", 0.088, 0.2838, 0.4099], ["Te", "8f", 0.1406, 0.4254, 0.889], ["Cl", "4c", 0, 0.9733, 0.25], ["Cl", "8f", 0.1619, 0.0501, 0.7469], ["Cl", "8f", 0.2346, 0.2809, 0.2481]], "relaxed_in": "r²SCAN+rVV10", "starting_structure": "a calculated one from the Materials Project"}, "ground_state": {"method": "r²SCAN+rVV10", "program": "dft", "energy_above_hull_meV_per_atom": 8, "band_gap_eV": 0.61, "band_gap_with_spin_orbit_eV": 0.55, "magnetic_order": "antiferromagnetic"}, "notes_on_the_results": {"notes": ["HSE06 with spin–orbit coupling isn't set up here for magnets. The change that the coupling makes in r²SCAN+rVV10 would leave a gap of 1.32 eV, but what it does to this partly filled shell there needn't hold in HSE06."]}, "run_times": {"this_property": ["HSE06 single point with band energies (56 atoms, 4 k-points, bands at 3 k-points, spin-polarised): 3.0 min on 32 vCPUs (AMD EPYC)."]}}